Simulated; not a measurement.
{"formula": "AgBi3O2(PO4)2", "space_group": "P1", "property": "effective masses", "method": {"name": "r²SCAN without spin–orbit coupling or phonons, as the bare bands' conductivity masses, averaged over each edge's carriers at 300 K", "program": "The DFT code and BoltzTraP2 26.3.1", "known_error": "Without spin–orbit coupling, masses in compounds of Tl, Pb, Bi, Po or At can be far off, and in our tests on two lead chalcogenides were about four times the measured ones or more."}, "notes": ["A carrier's mass is the harmonic mean over directions.", "The distance to the next band is the least at one k-point, among the states within 0.1 eV of the edge.", "Spin–orbit coupling on its heavy atoms can change the masses markedly.", "Coordinates of k are in the reciprocal axes of the conventional cell.", "The remaining notes are on the crystal's structure and ground state.", "r²SCAN puts Cu's and Ag's filled d levels too high, so such a compound's gap is typically 0.8 to 1.5 eV too narrow, and can close.", "With spin–orbit coupling a gap in r²SCAN is usually too narrow, so it needn't be nearer the real one than the gap without."], "values": {"electron_mass_mₑ": 1.2, "electron_masses_by_direction_mₑ": {"at 14° from [1−10]": 0.74, "at 5° from [110]": 1.1, "normal to the ab plane": 8.9}, "electron_density_of_states_mass_mₑ": 2.6, "effective_density_of_conduction_states_at_300_K_per_cm3": 1.1e+20, "conduction_bottom_at": "near k = (0.01, 0.41, −0.28)", "distance_to_the_next_conduction_band_eV": 0.57, "hole_mass_mₑ": 2.8, "hole_masses_by_direction_mₑ": {"at 2° from c": 1.2, "at 8° from the normal to the ac plane": 5.4, "at 8° from the normal to the bc plane": 19}, "hole_density_of_states_mass_mₑ": 4.0, "effective_density_of_valence_states_at_300_K_per_cm3": 2e+20, "valence_top_at": "zone-boundary point k = (0.5, 0, −0.5)", "distance_to_the_next_valence_band_eV": 0.6}, "structure": {"cell": {"a": 5.673, "b": 6.636, "c": 6.885, "alpha": 105.64, "beta": 109.56, "gamma": 99.34}, "sites": [["Ag", "1a", 0, 0, 0], ["Bi", "1a", 0.18, 0.5857, 0.072], ["Bi", "1a", 0.4304, 0.1922, 0.7336], ["Bi", "1a", 0.7499, 0.4104, 0.327], ["P", "1a", 0.3911, 0.6506, 0.6555], ["P", "1a", 0.8098, 0.9665, 0.4295], ["O", "1a", 0.2112, 0.6411, 0.4251], ["O", "1a", 0.2132, 0.5123, 0.7303], ["O", "1a", 0.3527, 0.3189, 0.064], ["O", "1a", 0.5036, 0.8876, 0.8157], ["O", "1a", 0.5965, 0.0818, 0.4408], ["O", "1a", 0.6054, 0.5406, 0.6436], ["O", "1a", 0.6696, 0.7254, 0.2754], ["O", "1a", 0.8249, 0.3502, 0.0138], ["O", "1a", 0.9751, 0.0839, 0.3334], ["O", "1a", 0.9912, 0.9746, 0.6555]], "relaxed_in": "r²SCAN", "starting_structure": "a guess, made by putting other elements into another crystal's structure, and relaxing or resizing it with learned potentials"}, "ground_state": {"method": "r²SCAN", "program": "dft", "energy_above_hull_meV_per_atom": 5, "magnetic_order": "none"}, "run_times": {"this_property": ["r²SCAN single point with band energies, 5 runs (16 atoms, 48 k-points): from 19 s (bands at 136 k-points) to 28 s (bands at 290 k-points) on 16 vCPUs (AMD EPYC), summing to 2.0 min.", "r²SCAN single point with band energies (16 atoms, 48 k-points, bands at 1 k-point): 18 s on 4 vCPUs (AMD EPYC).", "BoltzTraP2, band interpolation and Boltzmann transport (16 atoms, 2 bands, 647 irreducible k-points): 8 s on 4 vCPUs (Intel Xeon).", "Together these used 34 vCPU-minutes."]}}